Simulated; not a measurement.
{"formula": "Ba2CoSi2O7", "space_group": "P-42_1m", "property": "lattice thermal conductivity", "of": {"temperature_K": 300}, "method": {"name": "the phonons' Boltzmann equation with three-phonon, four-phonon and isotope scattering but none by spins, and wave-like tunnelling between branches, on forces from r²SCAN+U", "program": "The DFT code, phono3py 4.13 and FourPhonon 1.3, with our own scripts for the force constants", "known_error": "In our test of r²SCAN near 300 K on 44 crystals that are bonded in three dimensions, it lay typically 13% above single crystals' measured values and 50% above polycrystals', and one in ten was off by a factor of 2. None of those was a metal or a magnet, or held hydrogen."}, "notes": ["The conductivity is a mean over directions, for the perfect lattice as it is at 0 K, whether or not that survives to this temperature.", "The force constants were fitted to the forces in 58 randomly displaced supercells, with Born charges found by perturbation theory with PBEsol+U, on the crystal as relaxed in that, with a U of 3.32 eV on Co.", "The forces are those of the antiferromagnetic state that was calculated, at 0 K. Heat that the spins carry is left out, and so is their scattering of phonons. That scattering would lower the lattice's part, above all where the spins are disordered. In our test at 300 K, MnF₂, MnO and MnTe, and NiO and Fe₂O₃ with a U, came out at 0.7 to 1.4 times their measured conductivities, but Cr₂O₃ at 3.4 times.", "The strongest bonds set the cubic forces' share, which says little of a loosely held atom.", "The carriers' medians are weighted by the heat that each mode carries, and that of the free path needn't be the product of the other two. These medians follow whichever modes still carry the heat, so more scattering can raise them.", "Branches are counted from the lowest at each wavevector.", "The phonons' mesh has 225 wavevectors, and a listed mode's share of the heat is that of all its equivalent wavevectors together. The modes nearest Γ also stand for the longer waves that the mesh misses, so their shares, and those of the lowest frequencies, depend on the mesh.", "Tunnelling between branches is in the conductivity, and is left out of the shares of the heat and of the medians.", "The grains' walls are taken to scatter every phonon. The values by axis within one grain have the bulk crystal's tunnelling.", "The heat capacity and the diffusivity too are the vibrations' alone.", "Wavevectors q are in the reciprocal axes of the conventional cell.", "The remaining notes are on the crystal's structure and ground state.", "In our tests on oxides, the gap in r²SCAN with a U missed measured ones by 0.5 eV on average, and was about as often too wide as too narrow.", "r²SCAN+U can choose the wrong magnetic order, or give one to a crystal that really has none."], "values": {"conductivity_W_per_m_K": 2.9, "conductivity_by_axis_W_per_m_K": {"a": 3.0, "b": 3.0, "c": 2.6}, "isotopically_pure_conductivity_W_per_m_K": 2.9, "conductivity_in_100_nm_grains_W_per_m_K": 1.8, "conductivity_by_axis_within_one_100_nm_grain_W_per_m_K": {"a": 1.9, "b": 1.9, "c": 1.7}, "frequency_below_which_heat_is_carried_in_100_nm_grains_cm-1": {"50%": 50, "90%": 218}, "percent_of_heat_by_the_lowest_three_branches_in_100_nm_grains": 67, "lattice_thermal_diffusivity_mm2_per_s": 1.5, "isochoric_heat_capacity_MJ_per_m3_K": 1.96, "heat_carriers": {"median_free_path_nm": 55, "median_speed_km_per_s": 2.5, "median_lifetime_ps": 22, "percent_of_heat_capacity_that_carries_half_the_heat": 0.39}, "frequency_below_which_heat_is_carried_cm-1": {"50%": 41, "90%": 140}, "percent_of_heat_by_frequency_cm-1": {"0 to 25": 6, "25 to 50": 61, "50 to 75": 16, "75 to 100": 4, "100 to 125": 2, "125 to 150": 2, "150 to 175": 2, "175 to 200": 1, "200 to 225": 0, "225 to 250": 1, "over 250": 5}, "percent_of_heat_by_branch": {"1": 30, "2": 30, "3": 20, "4": 4, "5": 1, "6": 1, "7 to 72": 15}, "modes_that_carry_the_most_heat": [{"branch": 2, "at": "q = (1/5, 0, 0)", "equivalent_wavevectors": 4, "frequency_cm-1": 25, "speed_km_per_s": 3.0, "lifetime_ps": 81, "percent_of_heat": 10.9}, {"branch": 1, "at": "q = (1/5, 0, 1/9)", "equivalent_wavevectors": 8, "frequency_cm-1": 29, "speed_km_per_s": 2.5, "lifetime_ps": 61, "percent_of_heat": 9.2}, {"branch": 3, "at": "q = (1/5, 0, 0)", "equivalent_wavevectors": 4, "frequency_cm-1": 43, "speed_km_per_s": 4.6, "lifetime_ps": 25, "percent_of_heat": 8.1}, {"branch": 3, "at": "q = (0, 0, 1/9)", "equivalent_wavevectors": 2, "frequency_cm-1": 37, "speed_km_per_s": 5.3, "lifetime_ps": 32, "percent_of_heat": 5.5}, {"branch": 2, "at": "q = (1/5, 0, 1/9)", "equivalent_wavevectors": 8, "frequency_cm-1": 32, "speed_km_per_s": 2.8, "lifetime_ps": 24, "percent_of_heat": 4.5}, {"branch": 2, "at": "q = (1/5, 1/5, 1/9)", "equivalent_wavevectors": 8, "frequency_cm-1": 38, "speed_km_per_s": 2.5, "lifetime_ps": 24, "percent_of_heat": 3.4}, {"branch": 1, "at": "q = (1/5, 1/5, 0)", "equivalent_wavevectors": 4, "frequency_cm-1": 30, "speed_km_per_s": 2.4, "lifetime_ps": 46, "percent_of_heat": 3.4}, {"branch": 1, "at": "q = (1/5, 0, 0)", "equivalent_wavevectors": 4, "frequency_cm-1": 24, "speed_km_per_s": 3.0, "lifetime_ps": 23, "percent_of_heat": 3.0}], "heat_capacity_weighted_anharmonic_linewidth_percent_of_frequency": 2.4, "cubic_forces_at_classical_thermal_displacements_percent_of_harmonic": 15, "four_phonon_percent_of_heat_carrying_phonons_scattering": 6, "tunnelling_percent_of_conductivity": 10}, "structure": {"cell": {"a": 8.239, "c": 5.415}, "sites": [["Ba", "4e", 0.1653, 0.6653, 0.4907], ["Co", "2a", 0, 0, 0], ["Si", "4e", 0.3636, 0.8636, 0.0419], ["O", "2c", 0, 0.5, 0.8632], ["O", "4e", 0.3602, 0.8602, 0.7459], ["O", "8f", 0.078, 0.1962, 0.8222]], "relaxed_in": "r²SCAN+U (U = 2.3 eV on Co)", "starting_structure": "a measured one from the Crystallography Open Database"}, "ground_state": {"method": "r²SCAN+U", "program": "dft", "energy_above_hull_meV_per_atom": 0, "magnetic_order": "antiferromagnetic"}, "notes_on_the_results": {"notes": ["The conductivity would be 7% higher without four-phonon scattering, and unchanged in the relaxation-time approximation.", "Our own correction for the longest sound waves, which phono3py's mesh samples poorly, gives 20% of the conductivity.", "Tunnelling isn't calculated again for the mean values without four-phonon scattering, with one isotope of each element and in grains, but is held at 0.28 W/(m K).", "By the fitted force constants, the lowest optical mode at Γ is 59 cm⁻¹, moving the atoms mostly perpendicular to c, with 93% of its kinetic energy on Ba; and the lowest mode of the waves that double the cell, at X, is 54 cm⁻¹, moving the atoms mostly perpendicular to c, with 71% of its kinetic energy on Ba and 15% on O.", "A separate calculation of its harmonic spectrum, by frozen waves, found no imaginary mode at its own wavevectors."]}, "run_times": {"this_property": ["Drawing of randomly displaced supercells: 2 s on 4 vCPUs (Intel Xeon).", "r²SCAN+U single point, 62 runs (spin-polarised): from 20 s (96 atoms, 2 k-points) to 1.8 min (120 atoms, 2×2×2 k-mesh) on 16 vCPUs (AMD EPYC), summing to 40 min.", "PBEsol+U single point, 4 runs (24 atoms, spin-polarised): from 14 s (16 k-points, light settings) to 23 s (24 k-points) on 4 vCPUs (AMD EPYC), summing to 73 s.", "PBEsol+U single point (24 atoms, 175 k-points, spin-polarised): 23 s on 16 vCPUs (AMD EPYC).", "PBEsol+U search for the lowest filling of the orbitals, 2 runs (24 atoms, 8 k-points, spin-polarised, light settings): 13 to 33 s each on 4 vCPUs (AMD EPYC).", "PBEsol+U relaxation (24 atoms, 24 k-points, spin-polarised, 6 steps): 17 s on 16 vCPUs (AMD EPYC).", "PBEsol+U single point with band energies, 2 runs (24 atoms, 175 k-points, spin-polarised): 36 s (bands at 31 k-points) and 42 s (bands at 44 k-points) on 16 vCPUs (AMD EPYC).", "PBEsol+U DFPT permittivity and Born charges with their ground state (24 atoms, 24 k-points, 96-point k-mesh for the field's response in a reduced basis, spin-polarised): 3.1 min on 16 vCPUs (AMD EPYC).", "phono3py and FourPhonon, phonon Boltzmann transport with three-phonon scattering and randomly sampled four-phonon processes, after a fit of force constants to given forces (24 atoms, 225 three-phonon q-points): 3.0 min on 16 vCPUs (Intel Xeon).", "Together these used 13 vCPU-hours."]}}